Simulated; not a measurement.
{"formula": "Ti2Co2Cu2GaAl", "space_group": "P-4m2", "property": "magnetic ground state among collinear orders", "method": {"name": "r²SCAN", "program": "dft", "known_error": "On metals of V to Ni other than oxides and halides in our tests, it told rightly whether a magnet has a net moment or is an antiferromagnet in 82 of 96, made strong magnets' net moments 14% too large on average, and gave moments to 13 of 22 that have no magnetic order. Its competing phases and elements may have used any of our builds. Put on one zero, their energies agreed within 0.13 meV per atom in nine of ten, but about one magnetic run in fifty ended in another state."}, "notes": ["The moments are spins alone, and a site's is that within a sphere whose radius is about 0.4 of its atom's shortest bond.", "A label such as Ti1 counts that element's sites, in the structure's order.", "r²SCAN puts the magnetic metals Cr, Fe and Co too low in energy beside many of their compounds, so one that has been made can seem unstable, most of all where that element is among its competing phases.", "Plain r²SCAN's moments in the antiferromagnetic metals that we tested were about right where the measured ones are large, but 1 to 2 μB too high where those are about 2 μB or less. Plain r²SCAN also gives moments, small or large, to many metals that have no magnetic order."], "caution": "Some of these results are doubtful; see the notes after them.", "values": {"magnetic_order": "antiferromagnetic", "kind_of_order_is_decided_in_this_method": true, "net_moment_μB_per_formula_unit": 0.0, "site_moments_μB": {"Ti1": [0.12, -0.12, 0.0], "Co": [1.39, -1.39]}, "list_of_orders": [{"order": "the ground state's order (spins opposed in half of the Co–Co pairs at 4.18 Å, half at 4.20 Å and all at 5.93 Å)", "energy_meV_per_magnetic_atom": -51}, {"order": "spins opposed in half of the Co–Co pairs at 4.18 Å, half at 4.20 Å and none at 5.93 Å", "energy_meV_per_magnetic_atom": -41}, {"order": "spins opposed in 3/4 of the Co–Co pairs at 4.18 Å, half at 4.20 Å and all at 5.93 Å", "energy_meV_per_magnetic_atom": -37}, {"order": "spins opposed in 3/4 of the Co–Co pairs at 4.18 Å, half at 4.20 Å and none at 5.93 Å", "energy_meV_per_magnetic_atom": -28}, {"order": "parallel spins", "energy_meV_per_magnetic_atom": 0}]}, "structure": {"cell": {"a": 4.183, "c": 5.915}, "sites": [["Ti", "1a", 0, 0, 0], ["Ti", "1c", 0.5, 0.5, 0.5], ["Co", "2g", 0, 0.5, 0.2509], ["Cu", "2g", 0, 0.5, 0.7492], ["Ga", "1b", 0.5, 0.5, 0], ["Al", "1d", 0, 0, 0.5]], "relaxed_in": "r²SCAN", "starting_structure": "a calculated one from the Open Quantum Materials Database"}, "ground_state": {"method": "r²SCAN", "program": "dft", "energy_above_hull_meV_per_atom": 68}, "notes_on_the_results": {"notes": ["By their coarse meshes of k-points, the list's energies can be several meV off.", "Spins are opposed in half of the Co–Co pairs at 4.18 Å and in all at 5.92 Å.", "This is the lowest state found from nine collinear starts. The list's distances and energies, per Co, are from rougher runs with fewer k-points, on the structure relaxed from parallel spins. With the two compared states relaxed and with the full k-points, this state lies 56 meV per Co below parallel spins. The list leaves out further states, from −23 up."]}}